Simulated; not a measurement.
{"material": "amorphous Al₆₃Hf₂₀Mg₁₁Si₆ oxynitride with 8% N", "family": "amorphous high-κ oxides", "design": {"base": "Al", "second": "Si", "second_percent": 6, "third": "Mg", "third_percent": 11, "fourth": "Hf", "fourth_percent": 20, "nitrogen": 8}, "nominal_atomic_percent": {"Al": 25.06, "Hf": 7.95, "Mg": 4.37, "N": 4.82, "O": 55.41, "Si": 2.39}, "method": "One cell of this glass, which learned potentials quenched from the melt and DFT then relaxed. One cell's values scatter about the glass's. Springs kept the hot anions from pairing. So fast a quench leaves more disorder than a real glass has, and the composition may really crystallise or unmix. VASP then calculated the cells in r²SCAN+rVV10 at one k-point, without spin. A cell counts as relaxed if no force is over 0.15 eV/Å. A learned potential proposes how the ions follow a strain or a field, and directions in which it slides are pinned. That can leave one cell's modulus a fifth too high. The moduli are Voigt's averages, an upper bound. Neighbours are counted within 1.32 times the cation's usual distance to its three nearest anions, and their means are over the cations. The mean bond length averages each kind of bond's median. The formation energy is from the elements' crystals and molecules, whose runs had their own cutoff and k-meshes, with no correction. The electrons' responses are plain r²SCAN's. The spectrum is of independent electrons on a finer mesh, with the empty bands raised by HSE06's shift. Tauc's line is fitted where α is 30,000 to 200,000 per cm, and no gap is given where it ends well below the cells' lowest transitions. The index is at 633 nm, from ε∞ in a finite field, with that spectrum's dispersion.", "check_against_measurements": {"summary": "Against measurements on dense films and bulk glasses of oxides and oxynitrides, this method's mean error, and its root-mean-square error in a change, were: density 1% low and 5% (45 cases); Young's modulus 18% low and 21% (29 cases); index 1% high and 3% (34 cases); dielectric constant κ 3% low and 37% (76 cases); Tauc gap 13% low and 23% (31 cases, and 1 with no value). Over amorphous materials of all sorts, they were 1% high and 2% for 50 bond lengths, and 1% high and 13% for 53 coordination numbers. No formation energy or thermal conductivity was compared.", "properties": {"density": {"bar": "met", "least_change_taken_as_resolved": "12%"}, "Young's modulus": {"bar": "missed, with an error in a change of 21% (23% among films), against a bar of 11% and 64% for predicting no change", "least_change_taken_as_resolved": "26%"}, "refractive index": {"bar": "missed, with an error in a change of 4.1% among films, against a bar of 3.5% and 19% for predicting no change", "least_change_taken_as_resolved": "7%"}, "dielectric constant κ": {"bar": "missed, with an error in a change of 37% (45% among films), against a bar of 15% and 90% for predicting no change", "least_change_taken_as_resolved": "57%"}, "Tauc gap": {"bar": "missed, with an error in a change of 23%, against a bar of 9% and 39% for predicting no change", "least_change_taken_as_resolved": "26%"}, "mean bond length": {"bar": "missed, with an error in a change of 2.7% among films, against a bar of 2% and 22% for predicting no change", "least_change_taken_as_resolved": "4%"}, "mean coordination number": {"bar": "missed, with an error in a change of 13% (15% among films), against a bar of 10% and 69% for predicting no change", "least_change_taken_as_resolved": "17%"}}}, "atoms_in_the_cell": {"Al": 25, "Hf": 8, "Mg": 4, "N": 5, "O": 56, "Si": 3}, "density_g_per_cm3": 4.718, "youngs_modulus_gpa": 135.958, "mean_coordination": 4.8, "mean_bond_length_angstrom": 1.902, "formation_energy_ev_per_atom": -3.122, "static_dielectric_constant": 10.942, "refractive_index": 1.807, "tauc_gap_ev": 5.286, "bulk_modulus_gpa": 119.168, "shear_modulus_gpa": 51.898, "electronic_dielectric_constant": 3.195, "hse06_gap_between_levels_at_gamma_ev": 4.716, "failures": [], "structure_from_the_learned_potential": {"cubic_cell_side_angstrom": 10.469, "positions_angstrom": {"Al": [[2.398, 5.765, 5.522], [3.063, 6.688, 8.12], [4.889, 7.487, 3.876], [3.725, 1.381, 6.548], [4.678, 4.189, 7.516], [0.195, 0.06, 10.175], [5.254, 5.0, 4.62], [3.342, 2.886, 10.165], [6.002, 6.852, 8.512], [4.478, 5.08, 0.484], [6.37, 3.496, 2.431], [7.502, 3.6, 5.826], [9.184, 1.892, 4.081], [3.089, 8.938, 6.018], [10.426, 4.719, 4.728], [4.291, 7.902, 0.593], [6.476, 1.396, 7.51], [8.987, 7.689, 0.285], [0.69, 2.18, 1.96], [2.442, 0.15, 2.083], [0.392, 9.573, 4.247], [6.419, 6.593, 1.89], [1.236, 8.313, 1.34], [8.973, 2.644, 8.648], [5.293, 0.615, 0.996]], "Hf": [[0.47, 5.286, 10.129], [8.066, 1.617, 0.919], [3.234, 9.976, 9.278], [1.309, 3.664, 7.564], [9.142, 6.101, 7.493], [8.269, 9.464, 5.883], [8.279, 6.864, 4.176], [0.53, 0.477, 6.947]], "Mg": [[7.296, 4.824, 10.119], [2.141, 5.222, 2.185], [3.754, 2.205, 3.356], [5.521, 10.406, 4.58]], "N": [[6.37, 6.229, 3.818], [8.014, 7.625, 2.0], [0.356, 3.92, 1.399], [7.035, 10.418, 1.499], [5.368, 8.14, 2.179]], "O": [[5.056, 3.661, 3.544], [6.058, 8.521, 8.023], [1.356, 9.304, 2.828], [9.407, 1.202, 9.844], [7.096, 9.172, 4.006], [7.575, 2.51, 4.446], [4.668, 6.027, 7.751], [6.716, 0.229, 6.201], [5.612, 6.675, 10.272], [2.543, 7.324, 6.542], [1.784, 3.144, 9.406], [1.28, 10.274, 8.776], [1.886, 5.591, 8.761], [9.666, 8.353, 4.469], [9.556, 1.42, 2.377], [9.414, 9.846, 7.396], [4.174, 0.474, 2.344], [7.83, 3.045, 9.927], [1.533, 5.297, 4.058], [5.89, 4.331, 6.115], [7.768, 8.567, 9.876], [1.561, 9.732, 5.569], [9.734, 0.389, 4.962], [9.846, 4.337, 8.58], [4.24, 1.28, 4.961], [2.106, 1.892, 6.852], [5.159, 9.493, 10.283], [3.617, 10.146, 7.277], [3.373, 3.786, 1.223], [3.567, 6.378, 1.265], [1.929, 1.613, 3.058], [2.759, 9.142, 0.819], [3.066, 4.395, 6.599], [8.642, 4.992, 5.635], [0.571, 5.34, 6.364], [4.517, 4.074, 9.408], [9.472, 5.468, 3.29], [4.369, 8.812, 4.872], [10.231, 2.225, 7.429], [4.91, 2.28, 7.499], [7.699, 2.654, 7.319], [8.159, 7.458, 6.258], [6.034, 2.23, 1.296], [10.294, 8.978, 0.485], [1.297, 0.881, 0.812], [6.754, 0.504, 8.989], [7.389, 5.759, 8.384], [0.967, 6.623, 1.142], [3.907, 6.137, 4.572], [8.138, 3.538, 2.113], [8.91, 5.58, 0.632], [6.102, 4.911, 1.328], [3.39, 7.964, 9.248], [10.374, 3.035, 4.509], [9.862, 6.902, 9.219], [3.939, 1.214, 10.181]], "Si": [[6.553, 9.399, 9.292], [6.955, 8.984, 2.331], [9.363, 4.599, 1.897]]}}, "structure_relaxed_by_dft": {"cubic_cell_side_angstrom": 10.458, "positions_angstrom": {"Al": [[2.395, 5.762, 5.512], [3.06, 6.687, 8.108], [4.886, 7.468, 3.854], [3.726, 1.367, 6.554], [4.671, 4.186, 7.492], [0.197, 0.06, 10.164], [5.25, 4.981, 4.604], [3.326, 2.894, 10.149], [6.0, 6.845, 8.479], [4.46, 5.111, 0.446], [6.311, 3.509, 2.364], [7.504, 3.588, 5.837], [9.184, 1.877, 4.094], [3.096, 8.926, 6.006], [10.4, 4.719, 4.721], [4.291, 7.91, 0.586], [6.469, 1.399, 7.523], [8.994, 7.67, 0.293], [0.682, 2.172, 1.982], [2.436, 0.146, 2.078], [0.403, 9.552, 4.248], [6.419, 6.592, 1.885], [1.243, 8.29, 1.335], [8.967, 2.64, 8.643], [5.283, 0.617, 0.981]], "Hf": [[0.474, 5.243, 10.118], [8.056, 1.63, 0.916], [3.226, 9.967, 9.268], [1.299, 3.658, 7.544], [9.147, 6.1, 7.486], [8.265, 9.452, 5.893], [8.262, 6.867, 4.171], [0.531, 0.474, 6.938]], "Mg": [[7.281, 4.835, 10.092], [2.145, 5.231, 2.191], [3.741, 2.174, 3.386], [5.543, 10.386, 4.593]], "N": [[6.359, 6.209, 3.798], [8.015, 7.621, 2.001], [0.33, 3.898, 1.404], [7.013, 10.425, 1.52], [5.373, 8.139, 2.17]], "O": [[5.044, 3.636, 3.53], [6.073, 8.521, 8.009], [1.366, 9.277, 2.828], [9.401, 1.204, 9.834], [7.104, 9.141, 4.02], [7.59, 2.463, 4.501], [4.662, 6.027, 7.719], [6.71, 0.222, 6.225], [5.585, 6.673, 10.233], [2.54, 7.315, 6.529], [1.756, 3.174, 9.408], [1.279, 10.276, 8.769], [1.882, 5.593, 8.744], [9.671, 8.332, 4.483], [9.534, 1.412, 2.38], [9.409, 9.829, 7.411], [4.159, 0.482, 2.323], [7.845, 3.069, 9.93], [1.515, 5.311, 4.051], [5.887, 4.322, 6.103], [7.765, 8.552, 9.881], [1.569, 9.717, 5.567], [9.739, 0.376, 4.965], [9.838, 4.324, 8.562], [4.245, 1.251, 4.967], [2.112, 1.881, 6.869], [5.154, 9.489, 10.27], [3.622, 10.124, 7.271], [3.359, 3.818, 1.199], [3.559, 6.395, 1.262], [1.919, 1.594, 3.076], [2.753, 9.14, 0.811], [3.058, 4.382, 6.575], [8.641, 4.977, 5.632], [0.567, 5.335, 6.358], [4.498, 4.08, 9.376], [9.448, 5.469, 3.287], [4.374, 8.794, 4.856], [10.211, 2.223, 7.406], [4.904, 2.281, 7.493], [7.683, 2.661, 7.34], [8.157, 7.445, 6.258], [6.015, 2.237, 1.236], [10.296, 8.964, 0.481], [1.288, 0.886, 0.822], [6.755, 0.519, 9.01], [7.383, 5.751, 8.361], [0.957, 6.602, 1.137], [3.901, 6.119, 4.554], [8.094, 3.535, 2.137], [8.892, 5.568, 0.634], [6.078, 4.926, 1.297], [3.4, 7.957, 9.237], [10.381, 3.034, 4.476], [9.853, 6.883, 9.216], [3.924, 1.22, 10.154]], "Si": [[6.557, 9.394, 9.291], [6.952, 8.981, 2.33], [9.333, 4.585, 1.905]]}}, "run_times": ["melt and quench on the learned potential PET-MAD-S 1.6 (with VASP's single points, to correct its pressure), 6 runs (98 to 103 atoms): 5,659 to 6,698 s each on 4 vCPUs (AMD EPYC, Intel Xeon).", "r²SCAN+rVV10 relaxation in VASP, 6 runs (98 to 103 atoms): 220 to 549 s each on 16 vCPUs (AMD EPYC).", "r²SCAN response to a field in VASP, 4 runs (98 to 101 atoms): 877 to 1,138 s each on 16 vCPUs (AMD EPYC, Intel Xeon).", "r²SCAN+rVV10 force constants in VASP, 4 runs (98 to 101 atoms): 422 to 2,281 s each on 16 vCPUs (AMD EPYC).", "r²SCAN+rVV10 elastic constants in VASP, 6 runs (98 to 103 atoms): 563 to 866 s each on 16 vCPUs (AMD EPYC, Intel Xeon).", "HSE06 levels in VASP, 4 runs (98 to 101 atoms): 125 to 178 s each on 16 vCPUs (AMD EPYC).", "r²SCAN optical spectrum in VASP, 4 runs (98 to 101 atoms): 380 to 1,141 s each on 16 vCPUs (AMD EPYC)."]}